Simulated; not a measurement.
{"formula": "MgMnTiS4", "space_group": "Imma", "property": "magnetic ground state among collinear orders", "method": {"name": "r²SCAN", "program": "dft", "known_error": "On metals of V to Ni other than oxides and halides in our tests, it told rightly whether a magnet has a net moment or is an antiferromagnet in 82 of 96, made strong magnets' net moments 14% too large on average, and gave moments to 13 of 22 that have no magnetic order. Its competing phases and elements may have used any of our builds. Put on one zero, their energies agreed within 0.13 meV per atom in nine of ten, but about one magnetic run in fifty ended in another state."}, "notes": ["The moments are spins alone, and a site's is that within a sphere whose radius is about 0.4 of its atom's shortest bond.", "The polarisation is averaged over about 0.1 eV.", "Without a U, r²SCAN can turn an insulating sulfide or selenide with moments into a metal, as r²SCAN did GaV₄S₈ in our tests, though most such metals had no gap in HSE06 either.", "r²SCAN can give a metal moments that are too large, or that the real one lacks, and can choose the wrong order."], "caution": "Some of these results are doubtful; see the notes after them.", "values": {"magnetic_order": "ferromagnetic", "kind_of_order_is_decided_in_this_method": false, "net_moment_μB_per_formula_unit": 5.0, "magnetisation_T": 0.42, "site_moments_μB": {"Mn": 4.16, "Ti": 0.34}, "spin_polarisation_at_fermi_level_percent": 100, "whole_band_gap_of_the_insulating_spin_eV": 1.22, "list_of_orders": [{"order": "parallel spins", "energy_meV_per_magnetic_atom": 0}, {"order": "spins opposed in all of the Mn–Mn pairs at 3.64 Å and all at 6.45 Å", "energy_meV_per_magnetic_atom": 3.5}, {"order": "spins opposed in all of the Mn–Mn pairs at 3.64 Å and none at 6.45 Å", "energy_meV_per_magnetic_atom": 6.1}, {"order": "spins opposed in all of the Mn–Mn pairs at 3.64 Å and half at 6.45 Å", "energy_meV_per_magnetic_atom": 10.2}]}, "structure": {"cell": {"a": 7.204, "b": 7.275, "c": 10.691}, "sites": [["Mg", "4e", 0, 0.25, 0.6147], ["Mn", "4a", 0, 0, 0], ["Ti", "4c", 0.25, 0.25, 0.25], ["S", "8h", 0, 0.0188, 0.247], ["S", "8i", 0.2317, 0.25, 0.0208]], "relaxed_in": "r²SCAN", "starting_structure": "a calculated one from the Materials Project"}, "ground_state": {"method": "r²SCAN", "program": "dft", "energy_above_hull_meV_per_atom": 67}, "notes_on_the_results": {"notes": ["By their coarse meshes of k-points, the list's energies can be several meV off.", "The magnetic order is undecided, since the lowest states are too close to rank with confidence. One of them has opposed spins and no net moment, and the values are for another.", "This is the lowest state found from ten collinear starts. The list's distances and energies, per Mn, are from rougher runs with fewer k-points, on the structure relaxed from parallel spins. With the two compared states relaxed and with the full k-points, the best other state lies 2.2 meV per Mn higher. The list leaves out further states, from +10.6 up.", "It is a half-metal, with its gap in the minority spin."]}}